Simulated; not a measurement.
{"formula": "TlO(OH)", "space_group": "Pmn2_1", "property": "relaxed structure and formation energy", "method": {"name": "r²SCAN", "program": "our DFT code", "known_error": "On oxides and halides in our tests, it missed measured formation enthalpies by 0.07 eV per atom and volumes by 1% on average. Its competing phases and elements may have used any of our builds. Put on one zero, their energies agreed within 0.13 meV per atom in nine of ten, but about one magnetic run in fifty ended in another state."}, "notes": ["A learned potential took the relaxation's first steps, and DFT finished it. No distortion of lower symmetry was looked for, except any that an order of spins or orbitals brings, so the crystal may be unstable against one.", "The values with spin–orbit coupling rest on a further run, with no atom moved. All the others leave it out. In our tests on six compounds, our DFT code and VASP differed by 0.01 eV per atom on average in the coupling's effect on the formation energy.", "The hull is built from a list of measured and predicted phases of these elements, in the same method. Most of those were relaxed by a learned potential and then loosely by DFT, which in a few left the potential's cell as it was.", "Without spin–orbit coupling, which lowers free atoms of Tl, Pb, Bi and Po, the cohesive energy is too high.", "The formation energy leaves out zero-point energy, which matters with so much hydrogen.", "A label such as O1 counts that element's sites, in the structure's order.", "The formation energy is relative to hcp Tl, O₂ molecules and H₂ molecules."], "caution": "Some of these results are doubtful; see the notes after them.", "structure": {"cell": {"a": 3.448, "b": 4.735, "c": 5.537}, "sites": [["Tl", "2a", 0, 0.2215, 0], ["O", "2a", 0, 0.0297, 0.3699], ["O", "2a", 0, 0.4855, 0.6372], ["H", "2a", 0, 0.316, 0.5261]], "relaxed_in": "r²SCAN", "before_relaxation": {"source": "a calculated one, made by putting other elements into a structure from the Materials Project or the Crystallography Open Database and relaxing it with the learned potential PET-OMat", "space_group": "Pmn2_1", "cell": {"a": 3.497, "b": 4.802, "c": 5.617}, "sites": [["Tl", "2a", 0, 0.2214, 0], ["O", "2a", 0, 0.0335, 0.3723], ["O", "2a", 0, 0.4843, 0.6358], ["H", "2a", 0, 0.3143, 0.5244]]}}, "values": {"formation_energy_eV_per_atom": -0.887, "energy_above_hull_meV_per_atom": 0, "cohesive_energy_eV_per_atom": 3.41, "band_gap_eV": 0.42, "gap_is_direct": false, "least_direct_gap_eV": 0.46, "density_g_per_cm3": 8.72, "volume_Å3_per_atom": 11.3, "magnetic_order": "none", "formation_energy_with_spin_orbit_eV_per_atom": -0.861, "band_gap_with_spin_orbit_eV": 0.39, "least_direct_gap_with_spin_orbit_eV": 0.43, "dimensions_of_bonding": 3, "is_polar": true, "nearest_neighbours_Å": {"O–H": 1.01, "Tl–O": 2.21}, "neighbours": {"Tl": "6 O at 2.21 to 2.37 Å [TlO₆ octahedron, angles 81 to 102°]", "O1": "1 H at 1.61 Å (bonded to another atom) and 3 Tl (2 at 2.21 and 1 at 2.24 Å)", "O2": "1 H at 1.01 Å and 3 Tl (2 at 2.34 and 1 at 2.37 Å)", "H": "1 O at 1.01 Å, facing 1 O at 1.61 Å (O–H···O 175°)"}, "shortest_distances_of_other_pairs_Å": {"Tl–Tl": 3.45}, "lowest_mixture_of_other_formulas": [{"formula": "Tl(OH)3", "space_group": "R-3", "share_of_atoms": 0.583, "formation_energy_eV_per_atom": -0.96, "structure_is_by_analogy": true}, {"formula": "Tl2O3", "space_group": "Ia-3", "share_of_atoms": 0.417, "formation_energy_eV_per_atom": -0.783, "structure_is_from": "the Materials Project"}], "energy_above_that_mixture_meV_per_atom": 0}, "notes_on_the_results": {"notes": ["With a gap as narrow as this crystal's, r²SCAN can put the wrong valley lowest, as it does in Ge.", "Through its 6 O, Tl shares edges with 2 Tl, and corners with 8 Tl (Tl–O–Tl 121 to 126°).", "Another structure of this formula, one built by analogy with a form of GaO₂H, in space group Pnma, lies 7 meV per atom above the crystal.", "The relaxed crystal is itself among the listed phases, one built by analogy with a form of InO₂H.", "No moments survive from a start with parallel spins.", "The band gap is indirect, from a point near k = (0.03, 0.11, 0) to Γ. At their nearest, the two edges' k-points lie 0.15 Å⁻¹ apart. The least direct gap lies at Γ. Here k is in the reciprocal axes of the conventional cell.", "Spin–orbit coupling changes the gap by at most a third, and on average narrows the direct gaps by under a third of the least one, so the bands are taken not to be inverted by it.", "In r²SCAN, a gap as narrow as this crystal's is often half the real one, or less."]}, "run_times": {"relaxation_and_ground_state": ["Our DFT code, r²SCAN single point, 3 runs (8 atoms): from 5 s (144 k-points) to 10 s (400 k-points) on 4 vCPUs, summing to 25 s.", "Our DFT code, r²SCAN relaxation (8 atoms, 192 k-points, 7 steps): 20 s on 4 vCPUs (Intel Xeon Platinum 8259CL).", "Our DFT code, r²SCAN single point with band energies, 3 runs (8 atoms, 240 k-points): from 5 s (bands at 11 k-points) to 11 s (bands at 247 k-points) on 4 vCPUs, summing to 21 s.", "Our DFT code, r²SCAN+SOC single point with band energies (8 atoms, 144 k-points, bands at 13 k-points): 3 s on one H100 GPU.", "Our DFT code, r²SCAN+SOC single point with band energies (8 atoms, 144 k-points, with a search for the band edges over many further k-points): 10 s on 4 vCPUs (AMD EPYC).", "Together these used 5.1 vCPU-minutes and 3 s of an H100."]}}